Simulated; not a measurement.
{"formula": "Ac2Cu2O5", "space_group": "C2/m", "property": "refractive index and optical absorption", "method": {"name": "r²SCAN by independent particles, moved to HSE06's gap, without excitons, local fields, phonons or spin–orbit coupling", "program": "dft", "known_error": "We have no test on magnets, and in our tests on 54 other crystals with direct gaps over 1.2 eV, it missed the refractive index measured below the gap by 3% on average."}, "notes": ["The onsets share the error of HSE06's gap. In our tests on nine magnetic oxides of copper, HSE06's gap was always wider than the measured one, by 1.4 eV on average.", "The remaining notes are on the crystal's structure and ground state.", "r²SCAN can choose the wrong magnetic order, or give one to a crystal that really has none."], "caution": "Some of these results are doubtful; see the notes after them.", "values": {"refractive_index_at_long_wavelengths": 2.29, "electronic_permittivity": 5.38, "refractive_index_at_589_nm": 2.5, "refractive_index_at_589_nm_by_polarisation": {"at 51° from c": 1.97, "at 34° from a": 2.26, "along b": 3.28}, "birefringence_at_long_wavelengths": 0.86, "birefringence_at_589_nm": 1.314, "abbe_number": 5.8, "onset_of_direct_absorption_at_1_per_μm_eV": 3.1, "onset_above_band_gap_eV": 0.3, "onset_of_direct_absorption_at_10_per_μm_eV": 3.11, "direct_absorption_at_589_nm_per_μm": 0, "efficiency_of_an_ideal_solar_cell_0.5_μm_thick_by_direct_absorption_percent": 3.0}, "structure": {"cell": {"a": 13.386, "b": 4.141, "c": 5.209, "beta": 107.35}, "sites": [["Cu", "4i", 0.091, 0, 0.7821], ["Ac", "4i", 0.3798, 0, 0.6892], ["O", "2a", 0, 0, 0], ["O", "4i", 0.1814, 0, 0.5727], ["O", "4i", 0.4158, 0, 0.2187]], "relaxed_in": "r²SCAN", "starting_structure": "a calculated one from the Alexandria database"}, "ground_state": {"method": "r²SCAN", "program": "dft", "energy_above_hull_meV_per_atom": 32, "magnetic_order": "antiferromagnetic"}, "notes_on_the_results": {"notes": ["Every transition is moved up by 1.99 eV, which makes the least direct gap 3.10 eV, as in HSE06. The band gap in HSE06 is 2.81 eV, and without phonons nothing is absorbed between the two.", "The transition across r²SCAN's least direct gap is weak: its Kane energy 2|p|²/m is 0.13 eV, as a mean over polarisations. The first transition at that point whose mean Kane energy is 1 eV or more lies 0.06 eV higher. But absorption is strong just above that gap, so the transition across the least direct gap doesn't describe the edge.", "The polarisations' onsets lie close together: their spread, from where one reaches 1 per μm to where all do, is 0.05 eV.", "Up to 10 eV, the mean ε₂, smoothed by 0.1 eV, has peaks of 19 at 3.2 eV and 3.6 at 6.3 eV.", "The mean indices, the absorption, its onsets and the efficiency are from n and k averaged over the three principal polarisations, whose permittivities are the eigenvalues of the complex tensor. The electronic permittivity is the mean of those eigenvalues in the static limit, and so needn't be the mean index squared.", "Sunlight (AM1.5G) offers 3.0 mA/cm² above the band gap of 2.81 eV, of which a film 500 nm thick on a mirror, with no reflection at its front, absorbs 1.3 by direct transitions. With only the radiative loss of a perfect absorber with that gap, a film's efficiency would be 3.0%. That is as uncertain as the absorption near the edge.", "The shift exceeds the gap that it corrects, so the strength of the absorption near the edge is uncertain. Where that absorption is strong, the index is uncertain too, even at long wavelengths. In a magnet one shift for all transitions is crude, and those within an ion's own shell, which colour many such crystals, are missing.", "The remaining notes are on the crystal's structure and ground state.", "Without a U, the gap in r²SCAN of a compound with moments on an open d shell can be several times too narrow."]}, "run_times": {"this_property": ["HSE06 single point with band energies (18 atoms, 24 k-points, bands at 6 k-points, spin-polarised): 42 s on 32 vCPUs (Intel Xeon).", "r²SCAN single point with independent-particle optics, 2 runs (18 atoms, 140 k-points, spin-polarised): 78 s (1 k-point for the optics, 72 empty bands) and 45 min (106 empty bands, k·p interpolation between the k-points) on 16 vCPUs (Intel Xeon).", "Together these used 13 vCPU-hours."]}}